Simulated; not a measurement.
{"formula": "LaPtAgSn2", "space_group": "P4/nmm", "property": "Mössbauer parameters", "of": {"nucleus": "119Sn"}, "method": {"name": "r²SCAN", "program": "dft", "known_error": "In our tests its isomer shifts missed 27 measured ones by 0.12 mm/s on average, and its splittings were typically a quarter off, and too large for tin(II)."}, "notes": ["The parameters are for atoms at rest. Velocities are for the γ ray of 23.87 keV. The splitting has the sign of eQVzz, for the excited level's tabulated quadrupole moment Q of −132 mb (Stone, IAEA, INDC(NDS)-0833, 2021). A site's number counts its element's sites in the structure's order.", "The isomer shift is against CaSnO₃ or SnO₂, from the density at the nucleus by a straight line that is fitted to the measured shifts of 27 sites. How well it ranks similar crystals hasn't been tested.", "Spin–orbit coupling is left out, which can move the gradients at and beside Pt and Sn. In our tests it moved some heavy elements' by next to nothing, and Bi's in Bi₂Se₃ by over half."], "structure": {"origin_choice": 2, "cell": {"a": 4.599, "c": 11.136}, "sites": [["La", "2c", 0.25, 0.25, 0.2546], ["Pt", "2c", 0.25, 0.25, 0.6226], ["Ag", "2a", 0.75, 0.25, 0], ["Sn", "2b", 0.75, 0.25, 0.5], ["Sn", "2c", 0.25, 0.25, 0.858]], "relaxed_in": "r²SCAN", "starting_structure": "a guess, made by putting other elements into another crystal's structure, and relaxing or resizing it with learned potentials"}, "values": {"sites": {"Sn1": {"isomer_shift_mm_per_s": 1.58, "quadrupole_splitting_mm_per_s": 0.78, "Vzz_1e21_V_per_m2": -9.46, "asymmetry": 0, "Vzz_axis": "along c"}, "Sn2": {"isomer_shift_mm_per_s": 1.77, "quadrupole_splitting_mm_per_s": -0.1, "Vzz_1e21_V_per_m2": 1.21, "asymmetry": 0, "Vzz_axis": "along c (towards a neighbouring Pt)"}}, "mean_isomer_shift_mm_per_s": 1.67}, "ground_state": {"method": "r²SCAN", "program": "dft", "energy_above_hull_meV_per_atom": 0, "magnetic_order": "none"}, "notes_on_the_results": {"notes": ["By Löwdin's projections, Sn1's valence shell holds 1.36 s and 2.80 p electrons, of which the p orbital along the axis of Vzz holds 1.04 electrons, and the two across it 0.88 each on average; Sn2's valence shell holds 1.47 s and 3.22 p electrons, of which the p orbital along the axis of Vzz holds 1.03 electrons, and the two across it 1.10 each on average. These counts move charge from anions to cations, so they compare only between sites with like neighbours, and to about 0.03 electron. In our tests an imbalance of under 0.2 electron followed the gradient poorly. In a few test crystals an s electron was worth about +3.6 mm/s of shift, and a p electron −0.4."]}, "run_times": {"this_property": ["r²SCAN single point with electric field gradients (10 atoms, 1,620 k-points): 18 s on 16 vCPUs (AMD EPYC).", "r²SCAN single point with electric field gradients (10 atoms, 784 k-points): 36 s on 4 vCPUs (AMD EPYC).", "r²SCAN single point (10 atoms, 384 k-points): 30 s on 4 vCPUs (AMD EPYC).", "Together these used 9.2 vCPU-minutes."]}}